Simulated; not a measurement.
{"material": "amorphous B₂Hf₂O₇ on SiGe₃", "family": "amorphous insulators on silicon, germanium and other cubic channels", "design": {"channel": "SiGe3", "host": "Hf", "guest": "B", "share": 0.5, "nitrogen": 0}, "what": "one cell of amorphous B₂Hf₂O₇", "formula": "Hf20B20O70", "method": "Quenched from the melt with the learned potential PET-MAD, which also gave the vibrations, and relaxed with its cell in r²SCAN (our DFT code). The gap with vibrations is from one snapshot, so its difference from the gap at rest is noisy. A gap is at Γ. It passes over one filled level for every 20 anions, and up to as many empty ones that are spread over fewer than ten atoms. The optical permittivity is from r²SCAN in VASP.", "check_against_measurements": {"summary": "This method failed its check, against internal photoemission from one group on 12 channels and photoemission from seven groups on silicon. Between channels, a change in the insulator's conduction edge over the channel's valence edge was 0.68 eV off (root mean square), where 0.5 was allowed and predicting no change gives 0.70. A change of insulator was 0.69 eV off for electrons, against 0.64, and 0.87 for holes, against 0.92. Without silica, both were about twice as far off as predicting no change. Against internal photoemission, the conduction edges of insulators other than silica lay 0.5 eV too low on silicon, on average, and 0.5 eV too high on germanium. Barriers for holes were 0.7 eV too high on average, and Al₂O₃'s and HfO₂'s on silicon 0.9 to 2.3 eV too high. Nine of the alloy channels weren't compared, SiGe among them. The channel's gap, which the barrier for electrons subtracts, is unchecked, as are the density, the permittivity and the bonds.", "properties": {}}, "caveats": ["By our own rule, a cell is partly crystallised if its cations' strongest Bragg peak is over half a perfect crystal's. Glassy ones have 0.15 to 0.4 of it, and some lie between.", "The hybrid's gaps of these glasses can miss those of real films by about 2 eV either way. Silica's is 9.9 eV against a measured 8.9 (Afanas'ev and Stesmans, 2000)."], "quench_ps": 14.1, "partly_crystallised": false, "density_g_cm3": 6.034, "optical_permittivity_zz": 3.243, "gap_ev": {"r2scan": 4.918, "hse06": 6.073, "dielectric_dependent_pbe0": 7.418, "dielectric_dependent_pbe0_with_vibrations": 7.029}, "cations": {"B": {"anions_around": 3.15, "median_bond_angstrom": 1.38}, "Hf": {"anions_around": 6.35, "median_bond_angstrom": 2.129}}, "largest_force_left_ev_angstrom": 0.046, "structure_from_learned_potential": {"lattice_angstrom": [[11.222, 0.0, 0.0], [0.0, 11.222, 0.0], [0.0, 0.0, 11.222]], "sites_fractional": [["Hf", 0.2957, 0.7771, 0.7871], ["O", 0.3607, 0.5959, 0.8375], ["O", 0.82, 0.0191, 0.3617], ["Hf", 0.6996, 0.6494, 0.3785], ["B", 0.0622, 0.5058, 0.4151], ["Hf", 0.8427, 0.8899, 0.9327], ["O", 0.0802, 0.6642, 0.1284], ["B", 0.9197, 0.4802, 0.9092], ["B", 0.1, 0.7304, 0.0186], ["O", 0.3124, 0.2337, 0.1746], ["B", 0.0066, 0.2826, 0.4614], ["O", 0.2171, 0.4444, 0.7898], ["O", 0.4186, 0.1435, 0.5701], ["B", 0.1263, 0.8842, 0.2926], ["B", 0.285, 0.7902, 0.399], ["B", 0.6714, 0.3818, 0.5267], ["O", 0.8971, 0.0564, 0.0109], ["O", 0.3976, 0.411, 0.3314], ["B", 0.2785, 0.0719, 0.7585], ["O", 0.5262, 0.1974, 0.9731], ["O", 0.7805, 0.7759, 0.4746], ["O", 0.9425, 0.5309, 0.4424], ["O", 0.5822, 0.7584, 0.2917], ["Hf", 0.6452, 0.2785, 0.0714], ["O", 0.0891, 0.3669, 0.4151], ["O", 0.0462, 0.9396, 0.3614], ["B", 0.7108, 0.7057, 0.8416], ["O", 0.2998, 0.9607, 0.7087], ["O", 0.398, 0.4489, 0.5892], ["O", 0.1717, 0.1233, 0.7457], ["O", 0.7442, 0.4714, 0.4662], ["O", 0.5638, 0.9196, 0.4721], ["O", 0.3873, 0.4037, 0.9135], ["O", 0.7607, 0.7122, 0.955], ["Hf", 0.523, 0.5389, 0.9284], ["Hf", 0.4227, 0.9688, 0.5765], ["O", 0.9432, 0.2035, 0.7594], ["O", 0.491, 0.633, 0.0655], ["O", 0.9767, 0.2451, 0.009], ["O", 0.41, 0.0826, 0.2996], ["B", 0.3378, 0.1739, 0.2817], ["O", 0.2809, 0.2323, 0.3773], ["O", 0.1495, 0.5609, 0.4858], ["O", 0.7576, 0.7901, 0.7644], ["Hf", 0.4174, 0.6246, 0.5652], ["Hf", 0.7917, 0.2819, 0.7726], ["O", 0.0677, 0.5438, 0.6815], ["O", 0.5913, 0.6595, 0.5382], ["Hf", 0.334, 0.1936, 0.9889], ["O", 0.8106, 0.6262, 0.2474], ["B", 0.0843, 0.2939, 0.0438], ["O", 0.3904, 0.8345, 0.1946], ["O", 0.8457, 0.4428, 0.8235], ["B", 0.5146, 0.4219, 0.2863], ["O", 0.6801, 0.9569, 0.941], ["O", 0.0037, 0.9073, 0.6168], ["Hf", 0.6701, 0.8221, 0.5976], ["O", 0.8031, 0.192, 0.1459], ["O", 0.0916, 0.5292, 0.2887], ["O", 0.63, 0.0044, 0.1967], ["O", 0.2001, 0.0525, 0.9779], ["O", 0.4143, 0.0381, 0.0515], ["O", 0.1819, 0.7787, 0.3377], ["B", 0.1057, 0.4942, 0.7859], ["O", 0.127, 0.817, 0.7643], ["O", 0.887, 0.5066, 0.0228], ["O", 0.4027, 0.8723, 0.903], ["O", 0.1567, 0.9187, 0.1819], ["O", 0.5588, 0.5362, 0.3008], ["B", 0.0388, 0.8904, 0.7294], ["Hf", 0.8009, 0.0116, 0.1933], ["Hf", 0.2205, 0.3787, 0.2739], ["Hf", 0.51, 0.9327, 0.2966], ["O", 0.8957, 0.3289, 0.4892], ["O", 0.1692, 0.2728, 0.9593], ["B", 0.8621, 0.1825, 0.03], ["Hf", 0.2861, 0.9131, 0.0567], ["O", 0.1039, 0.3438, 0.1496], ["B", 0.1512, 0.5993, 0.2074], ["O", 0.2117, 0.7576, 0.9805], ["B", 0.1523, 0.5868, 0.6034], ["O", 0.7767, 0.2304, 0.9476], ["O", 0.3264, 0.8955, 0.4414], ["O", 0.4311, 0.7815, 0.6574], ["B", 0.3164, 0.4789, 0.8476], ["Hf", 0.9437, 0.0084, 0.4848], ["O", 0.2682, 0.5669, 0.194], ["B", 0.6737, 0.0424, 0.6881], ["O", 0.9789, 0.9558, 0.8216], ["O", 0.7577, 0.9953, 0.6138], ["O", 0.6185, 0.635, 0.8128], ["O", 0.3588, 0.6879, 0.4061], ["O", 0.3721, 0.1233, 0.8211], ["O", 0.8441, 0.8544, 0.1158], ["O", 0.5833, 0.3333, 0.4603], ["Hf", 0.439, 0.6619, 0.225], ["O", 0.6714, 0.138, 0.7585], ["O", 0.2473, 0.6542, 0.6401], ["O", 0.5695, 0.9672, 0.7054], ["Hf", 0.0507, 0.1217, 0.8739], ["Hf", 0.8748, 0.6644, 0.0937], ["B", 0.8651, 0.4444, 0.4672], ["O", 0.5625, 0.3373, 0.2172], ["O", 0.0414, 0.4934, 0.8874], ["O", 0.697, 0.3547, 0.6378], ["Hf", 0.4152, 0.3025, 0.4967], ["O", 0.6389, 0.428, 0.9901], ["O", 0.9939, 0.7575, 0.9702], ["O", 0.0249, 0.1667, 0.4765], ["Hf", 0.5243, 0.0189, 0.8977]]}, "structure_after_r2scan": {"lattice_angstrom": [[10.993, -0.112, -0.144], [-0.112, 10.773, 0.19], [-0.144, 0.19, 11.406]], "sites_fractional": [["Hf", 0.2958, 0.7782, 0.7901], ["O", 0.3635, 0.6016, 0.8468], ["O", 0.7557, 0.9883, 0.3506], ["Hf", 0.7136, 0.6555, 0.3863], ["B", 0.0649, 0.4856, 0.4197], ["Hf", 0.8461, 0.888, 0.9287], ["O", 0.0728, 0.6759, 0.1407], ["B", 0.9249, 0.4868, 0.9185], ["B", 0.0964, 0.7302, 0.0268], ["O", 0.3253, 0.2355, 0.1672], ["B", 0.9834, 0.2567, 0.4435], ["O", 0.2203, 0.446, 0.7897], ["O", 0.4031, 0.1401, 0.5713], ["B", 0.0934, 0.8765, 0.2716], ["B", 0.2614, 0.7843, 0.3946], ["B", 0.6684, 0.3854, 0.5418], ["O", 0.9129, 0.0556, 0.0074], ["O", 0.4064, 0.4171, 0.3251], ["B", 0.2834, 0.0784, 0.7523], ["O", 0.5402, 0.2056, 0.9668], ["O", 0.7843, 0.7887, 0.495], ["O", 0.9493, 0.5232, 0.4536], ["O", 0.6057, 0.7726, 0.2895], ["Hf", 0.6585, 0.2568, 0.0914], ["O", 0.0734, 0.3434, 0.4008], ["O", 0.9872, 0.912, 0.319], ["B", 0.7121, 0.6985, 0.8414], ["O", 0.3031, 0.9614, 0.7079], ["O", 0.3965, 0.4399, 0.589], ["O", 0.1736, 0.1289, 0.7383], ["O", 0.7456, 0.4759, 0.48], ["O", 0.5488, 0.9156, 0.4716], ["O", 0.3934, 0.4025, 0.9208], ["O", 0.754, 0.7, 0.9565], ["Hf", 0.5331, 0.5407, 0.9447], ["Hf", 0.4013, 0.9615, 0.5592], ["O", 0.9418, 0.2231, 0.7614], ["O", 0.4894, 0.6393, 0.0734], ["O", 0.9883, 0.2568, 0.9953], ["O", 0.4339, 0.0916, 0.3063], ["B", 0.3501, 0.1768, 0.2756], ["O", 0.281, 0.2285, 0.3637], ["O", 0.1615, 0.5243, 0.4981], ["O", 0.7624, 0.788, 0.766], ["Hf", 0.4085, 0.6205, 0.56], ["Hf", 0.7873, 0.2931, 0.7862], ["O", 0.0602, 0.5365, 0.6823], ["O", 0.587, 0.6542, 0.5316], ["Hf", 0.3479, 0.2042, 0.9851], ["O", 0.8263, 0.6279, 0.263], ["B", 0.0983, 0.3088, 0.028], ["O", 0.4072, 0.8543, 0.205], ["O", 0.8412, 0.4614, 0.835], ["B", 0.5285, 0.4229, 0.2862], ["O", 0.6827, 0.9513, 0.9296], ["O", 0.9968, 0.9041, 0.6112], ["Hf", 0.6475, 0.8136, 0.6113], ["O", 0.8452, 0.1971, 0.1512], ["O", 0.0957, 0.5309, 0.3014], ["O", 0.6544, 0.0507, 0.1608], ["O", 0.2044, 0.0532, 0.9743], ["O", 0.4258, 0.0408, 0.0467], ["O", 0.1582, 0.7581, 0.3211], ["B", 0.1049, 0.4928, 0.7881], ["O", 0.1225, 0.8126, 0.7644], ["O", 0.8998, 0.5007, 0.0331], ["O", 0.4026, 0.8728, 0.9054], ["O", 0.1512, 0.9262, 0.1805], ["O", 0.5764, 0.5413, 0.3014], ["B", 0.0341, 0.8891, 0.7246], ["Hf", 0.8334, 0.0096, 0.1948], ["Hf", 0.2211, 0.388, 0.2648], ["Hf", 0.5617, 0.9578, 0.29], ["O", 0.8826, 0.3128, 0.4891], ["O", 0.182, 0.2818, 0.9486], ["B", 0.8809, 0.1878, 0.0302], ["Hf", 0.2928, 0.9145, 0.06], ["O", 0.1188, 0.365, 0.1293], ["B", 0.1524, 0.6336, 0.2387], ["O", 0.2099, 0.7563, 0.9882], ["B", 0.1516, 0.5713, 0.6068], ["O", 0.78, 0.2287, 0.9575], ["O", 0.2702, 0.8903, 0.4507], ["O", 0.4371, 0.7779, 0.6547], ["B", 0.3197, 0.4807, 0.8526], ["Hf", 0.8909, 0.9654, 0.4815], ["O", 0.269, 0.5908, 0.2089], ["B", 0.6684, 0.045, 0.6829], ["O", 0.9765, 0.9593, 0.8105], ["O", 0.7504, 0.0016, 0.6055], ["O", 0.6144, 0.6294, 0.807], ["O", 0.3515, 0.6947, 0.4032], ["O", 0.3765, 0.1319, 0.8179], ["O", 0.8367, 0.8516, 0.1115], ["O", 0.5888, 0.3214, 0.4737], ["Hf", 0.4477, 0.6739, 0.2305], ["O", 0.6717, 0.1382, 0.7569], ["O", 0.2434, 0.6523, 0.6392], ["O", 0.5647, 0.9661, 0.6985], ["Hf", 0.0569, 0.1281, 0.867], ["Hf", 0.8728, 0.6589, 0.1027], ["B", 0.8642, 0.4367, 0.4755], ["O", 0.5786, 0.33, 0.2313], ["O", 0.0482, 0.4973, 0.8917], ["O", 0.6865, 0.3734, 0.6559], ["Hf", 0.4136, 0.2991, 0.4904], ["O", 0.643, 0.4272, 0.0199], ["O", 0.989, 0.754, 0.9708], ["O", 0.9794, 0.1324, 0.4413], ["Hf", 0.5288, 0.0256, 0.8914]]}, "run_times": ["r²SCAN and HSE06 on the channel's crystal in our DFT code (8 atoms): 227 s on 16 vCPUs (AMD EPYC).", "melt, quench and vibrations of the glass with PET-MAD, 6 runs (110 atoms): 899 to 1,088 s each on 4 vCPUs (Intel Xeon).", "r²SCAN relaxation of the glass in our DFT code, 6 runs (110 atoms): 247 to 1,365 s each on 16 vCPUs (AMD EPYC, Intel Xeon).", "levels of the glass in our DFT code, once with HSE06 and twice with dielectric-dependent PBE0, 6 runs (110 atoms): 320 to 625 s each on 16 vCPUs (AMD EPYC, Intel Xeon).", "melt and quench of the insulator on the channel with PET-MAD, 10 runs (236 atoms): 1,027 to 1,796 s each on 16 vCPUs (AMD EPYC).", "r²SCAN relaxation of the stack in our DFT code, 10 runs (236 atoms): 247 to 826 s each on 16 vCPUs (AMD EPYC, Intel Xeon)."]}